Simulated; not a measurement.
{"formula": "In12Sn3Sb", "space_group": "P4/mmm", "property": "electric field gradients and quadrupole couplings", "method": {"name": "r²SCAN", "program": "dft", "known_error": "In our tests on 74 crystals, 83 quadrupole couplings of various elements lay typically 10% from the measured ones, and within 25% four times in five, though small ones can be far off."}, "notes": ["Spin–orbit coupling is left out, which can move the gradients at and beside In, Sn and Sb. In our tests it moved some heavy elements' by next to nothing, and Bi's in Bi₂Se₃ by over half.", "The remaining notes are on the crystal's structure and ground state.", "r²SCAN puts grey tin, the reference for Sn, about 0.1 eV per atom too far below white tin, the metal (against the real difference in Mehl et al., arXiv:2010.07168). So a metal's formation energy can be about 0.1 eV too high for each Sn atom, as our fit to measured intermetallics also finds, with a wide scatter. That changes its energy above the hull only where elemental Sn is a competing phase."], "caution": "Some of these results are doubtful; see the notes after them.", "values": {"sites": null}, "structure": {"cell": {"a": 4.437, "c": 21.874}, "sites": [["In", "1a", 0, 0, 0], ["In", "1b", 0, 0, 0.5], ["In", "2g", 0, 0, 0.2382], ["In", "4i", 0, 0.5, 0.1227], ["In", "4i", 0, 0.5, 0.3723], ["Sn", "1c", 0.5, 0.5, 0], ["Sn", "2h", 0.5, 0.5, 0.2567], ["Sb", "1d", 0.5, 0.5, 0.5]], "relaxed_in": "r²SCAN", "starting_structure": "a calculated one from the Alexandria database"}, "ground_state": {"method": "r²SCAN", "program": "dft", "energy_above_hull_meV_per_atom": 88, "magnetic_order": "none"}, "notes_on_the_results": {"notes": ["The gradients are for atoms at rest. Vzz is the tensor's principal value of largest size, in 10²¹ V/m², and η its asymmetry. C_Q is the size of eQVzz/h, for ¹²¹Sb, which has spin 5/2 and Q = −543 mb (Stone, IAEA, INDC(NDS)-0833, 2021). A site's number counts its element's sites in the structure's order. None is given as a value, since a gradient at Sb didn't settle.", "The gradient at Sb didn't settle, since its Vzz of about +0.85 changes by 0.29 on a coarser mesh of k-points.", "Vzz at other sites: In1 +6.51, In2 +9.43, In3 +7.08, In4 +5.99, In5 +6.90, Sn1 +7.33, Sn2 +5.95.", "At another element's site that isn't called unsure, a coarser mesh of k-points may change the gradient by up to a quarter, or by 0.04 × 10²¹ V/m² where it is small.", "The remaining notes are on the crystal's structure and ground state.", "The crystal's relaxation moved far from the starting structure."]}, "run_times": {"this_property": ["r²SCAN single point with electric field gradients, 2 runs (16 atoms): 12 s (400 k-points) and 19 s (256 k-points) on 16 vCPUs."]}}